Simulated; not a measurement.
{"formula": "Ir2In3", "space_group": "P-3m1", "property": "Mössbauer parameters", "of": {"nucleus": "193Ir"}, "method": {"name": "r²SCAN", "program": "dft", "known_error": "These runs use's own PAW data, which differ from the ground state's."}, "notes": ["Spin–orbit coupling is left out, which can move the gradients at and beside Ir and In. In our tests it moved some heavy elements' by next to nothing, and Bi's in Bi₂Se₃ by over half."], "structure": {"cell": {"a": 4.509, "c": 5.517}, "sites": [["Ir", "2d", "1/3", "2/3", 0.1497], ["In", "1a", 0, 0, 0], ["In", "2d", "1/3", "2/3", 0.6435]], "relaxed_in": "r²SCAN", "starting_structure": "a calculated one from the Alexandria database"}, "values": {"sites": {"Ir": {"isomer_shift_mm_per_s": -0.92, "quadrupole_splitting_mm_per_s": -0.45, "Vzz_1e21_V_per_m2": -2.9, "asymmetry": 0, "Vzz_axis": "along c (towards a neighbouring In)"}}}, "ground_state": {"method": "r²SCAN", "program": "dft", "energy_above_hull_meV_per_atom": 24, "magnetic_order": "none"}, "notes_on_the_results": {"notes": ["The parameters are for atoms at rest. Velocities are for the γ ray of 73 keV. The splitting has the sign of eQVzz, for the ground level's tabulated quadrupole moment Q of +751 mb (Stone, IAEA, INDC(NDS)-0833, 2021).", "By Löwdin's projections in the DFT code, Ir's d orbitals hold 8.26 electrons, and dxy + dx²−y² − (dxz + dyz)/2 − dz² is +0.02, with z along the axis of Vzz. These counts move charge from anions to cations, so they compare only between sites with like neighbours, and to about 0.03 electron. A positive imbalance makes Vzz more positive, but uneven p orbitals, which aren't counted, often outweigh it.", "The isomer shift is against Ir metal, from the density at the nucleus by a straight line that is fitted to the measured shifts of 7 sites. So few sites make the known error itself unsure, and five of them are complex ions, which we calculated in salts of our own choice."]}, "run_times": {"this_property": ["r²SCAN single point with electric field gradients (5 atoms, 3,888 k-points): 49 s on 4 vCPUs (Intel Xeon).", "r²SCAN single point with electric field gradients on a coarser k-mesh as a check (5 atoms, 2,304 k-points): 13 s on 4 vCPUs (Intel Xeon).", "r²SCAN single point (5 atoms, 972 k-points): 12 s on 4 vCPUs (AMD EPYC).", "Together these used 4.9 vCPU-minutes."]}}